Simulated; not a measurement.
{"formula": "Sr2Nb2O7", "space_group": "Cmc2_1", "property": "band gap", "method": {"name": "HSE06, without phonons or spin–orbit coupling, but for the values that name the coupling", "program": "dft", "known_error": "In our tests on 35 oxides of early transition metals to which it gave over 4 eV, HSE06's gap was always wider than the measured one, mostly an edge of absorption, by 1.0 eV on average."}, "notes": ["Coordinates of k are in the reciprocal axes of the conventional cell."], "structure": {"cell": {"a": 3.961, "b": 26.88, "c": 5.736}, "sites": [["Sr", "4a", 0, 0.0515, 0], ["Sr", "4a", 0, 0.2078, 0.4339], ["Nb", "4a", 0, 0.3383, 0.4677], ["Nb", "4a", 0, 0.4419, 0.9989], ["O", "4a", 0, 0.0486, 0.5265], ["O", "4a", 0, 0.1508, 0.0029], ["O", "4a", 0, 0.2855, 0.6798], ["O", "4a", 0, 0.3001, 0.2056], ["O", "4a", 0, 0.3895, 0.7947], ["O", "4a", 0, 0.4073, 0.3027], ["O", "4a", 0, 0.4924, 0.752]], "relaxed_in": "r²SCAN", "starting_structure": "a measured one from the Crystallography Open Database"}, "values": {"band_gap_eV": 4.2, "gap_type": "indirect", "valence_top_at": "zone-boundary point k = (0.5, 0.5, 0)", "conduction_bottom_at": "Γ", "least_direct_gap_eV": 4.4, "least_direct_gap_at": "Γ", "band_gap_with_spin_orbit_eV": 4.2}, "measured": ["The measured optical gap is 3.87 eV, at an unstated temperature, by diffuse reflectance, on a powder, taken here to be of the form with space group Cmc2_1 (Kodera et al., Scientific Reports, 2018).", "A measured optical gap includes the effect of vibrations, which usually narrow it, by as much as 1 eV in the widest gaps. The exciton's binding lowers it too, and only some calculations include that. It can lie above a calculated one where the gap is indirect or forbidden, or where it is read from a Tauc plot, which depends on the kind of transition that is assumed.", "Measured: band gap 3.9 eV (layered perovskite).", "Measured: band gap 4.1 eV ((110) layered perovskite)."], "ground_state": {"method": "r²SCAN", "program": "dft", "energy_above_hull_meV_per_atom": 0, "band_gap_eV": 3.21, "magnetic_order": "none"}, "notes_on_the_results": {"notes": ["Spin–orbit coupling doesn't change the gap in r²SCAN on this structure, and so is taken not to change HSE06's."]}, "run_times": {"this_property": ["HSE06 single point with band energies (22 atoms, 36 k-points, bands at 1 k-point): 80 s on 16 vCPUs (AMD EPYC).", "r²SCAN+SOC single point with band energies (22 atoms, 40 k-points, with a search for the band edges): 15 min on 16 vCPUs (AMD EPYC).", "Together these used 4.3 vCPU-hours.", "Of these, the runs added for a study of the band edges with spin–orbit coupling used 4.0 vCPU-hours."]}}